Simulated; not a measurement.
{"formula": "LuNi2O4", "space_group": "Fd-3m", "property": "shifts of the vibrations at Γ with pressure", "method": {"name": "harmonic modes at Γ, from force constants by displacements in r²SCAN+U, in cells with 2% less and more volume, with the shape and atoms relaxed, in the same magnetic order", "program": "The DFT code, with our own scripts for the modes and their slopes", "known_error": "In our only test on a metal, Sb, the slope was nearly twice the measured one, while in 14 insulators without moments, half of 62 measured slopes, all under 10 cm⁻¹ per GPa, were met within 0.4."}, "notes": ["A Grüneisen parameter is −d ln ν/d ln V, and a slope is that times the frequency over the bulk modulus, both at zero pressure and 0 K.", "In our tests, two codes' Grüneisen parameters differed by up to 0.15 for lines above 170 cm⁻¹, and mostly by up to 0.4 for those from 90 to 150, and none under 90 was compared. For a line near 90 cm⁻¹ that pressure softens fast, they were −5.9 and −4.4.", "In our tests on 20 non-magnetic metals in r²SCAN, 1.5 times the k-points along each axis changed the highest line's Grüneisen parameter by 3% or less in 18, and by 10 and 14% in the other two.", "The k-points can move a metal's low modes far: in our tests a denser mesh raised one by half in one metal, and made a large imaginary one real in another.", "The remaining notes are on the crystal's structure and ground state.", "r²SCAN+U can choose the wrong magnetic order, or give one to a crystal that really has none."], "caution": "Some of these results are doubtful; see the notes after them.", "structure": {"origin_choice": 2, "cell": {"a": 8.598}, "sites": [["Lu", "8a", 0.125, 0.125, 0.125], ["Ni", "16d", 0.5, 0.5, 0.5], ["O", "32e", 0.2644, 0.2644, 0.2644]], "relaxed_in": "r²SCAN+U (U = 2.4 eV on Ni)", "starting_structure": "a calculated one from the Open Quantum Materials Database"}, "values": {"highest_mode_slope_cm-1_per_GPa": 5.1, "highest_mode_gruneisen_parameter": 1.28, "least_gruneisen_parameter_of_modes_from_50_cm-1": -11.2, "modes": [{"frequency_cm-1": 56, "symmetry": "T2g", "allowed_in": "Raman", "gruneisen_parameter": -2.5, "slope_cm-1_per_GPa": -0.8, "kinetic_energy_and_motion": "Lu 77%, O 23%"}, {"frequency_cm-1": 64, "symmetry": "T1g", "allowed_in": "neither Raman nor infrared", "gruneisen_parameter": -11.2, "slope_cm-1_per_GPa": -4.2, "kinetic_energy_and_motion": "O 100%; stretches Ni–O"}, {"frequency_cm-1": 144, "symmetry": "T1u", "allowed_in": "infrared", "gruneisen_parameter": 0.0, "slope_cm-1_per_GPa": 0.0, "kinetic_energy_and_motion": "Ni 42%, Lu 39%, O 19%"}, {"frequency_cm-1": 172, "symmetry": "T2u", "allowed_in": "neither Raman nor infrared", "gruneisen_parameter": -0.35, "slope_cm-1_per_GPa": -0.3, "kinetic_energy_and_motion": "Ni 79%, O 21%"}, {"frequency_cm-1": 226, "symmetry": "Eg", "allowed_in": "Raman", "gruneisen_parameter": 0.96, "slope_cm-1_per_GPa": 1.3, "kinetic_energy_and_motion": "O 100%; stretches Ni–O"}, {"frequency_cm-1": 253, "symmetry": "Eu", "allowed_in": "neither Raman nor infrared", "gruneisen_parameter": 1.14, "slope_cm-1_per_GPa": 1.7, "kinetic_energy_and_motion": "Ni 98%"}, {"frequency_cm-1": 279, "symmetry": "T2g", "allowed_in": "Raman", "gruneisen_parameter": -0.48, "slope_cm-1_per_GPa": -0.8, "kinetic_energy_and_motion": "O 87%; stretches Ni–O"}, {"frequency_cm-1": 293, "symmetry": "T1u", "allowed_in": "infrared", "gruneisen_parameter": 1.41, "slope_cm-1_per_GPa": 2.4, "kinetic_energy_and_motion": "Ni 91%"}, {"frequency_cm-1": 351, "symmetry": "A2u", "allowed_in": "neither Raman nor infrared", "gruneisen_parameter": 1.67, "slope_cm-1_per_GPa": 3.4, "kinetic_energy_and_motion": "Ni 100%"}, {"frequency_cm-1": 375, "symmetry": "T2u", "allowed_in": "neither Raman nor infrared", "gruneisen_parameter": 2.06, "slope_cm-1_per_GPa": 4.5, "kinetic_energy_and_motion": "O 79%, Ni 21%; stretches Ni–O"}, {"frequency_cm-1": 405, "symmetry": "T1u", "allowed_in": "infrared", "gruneisen_parameter": 2.02, "slope_cm-1_per_GPa": 4.8, "kinetic_energy_and_motion": "O 69%, Ni 31%; stretches Ni–O"}, {"frequency_cm-1": 430, "symmetry": "T2g", "allowed_in": "Raman", "gruneisen_parameter": 1.72, "slope_cm-1_per_GPa": 4.3, "kinetic_energy_and_motion": "O 90%; stretches Lu–O"}, {"frequency_cm-1": 439, "symmetry": "Eu", "allowed_in": "neither Raman nor infrared", "gruneisen_parameter": 1.44, "slope_cm-1_per_GPa": 3.7, "kinetic_energy_and_motion": "O 98%; stretches Ni–O"}, {"frequency_cm-1": 557, "symmetry": "T1u", "allowed_in": "infrared", "gruneisen_parameter": 1.73, "slope_cm-1_per_GPa": 5.6, "kinetic_energy_and_motion": "O 92%; stretches Lu–O and Ni–O"}, {"frequency_cm-1": 652, "symmetry": "A2u", "allowed_in": "neither Raman nor infrared", "gruneisen_parameter": 1.36, "slope_cm-1_per_GPa": 5.2, "kinetic_energy_and_motion": "O 100%; stretches Lu–O and Ni–O"}, {"frequency_cm-1": 685, "symmetry": "A1g", "allowed_in": "Raman", "gruneisen_parameter": 1.28, "slope_cm-1_per_GPa": 5.1, "kinetic_energy_and_motion": "O 100%; stretches Lu–O and Ni–O"}], "bulk_modulus_GPa": 171}, "ground_state": {"method": "r²SCAN+U", "program": "dft", "energy_above_hull_meV_per_atom": 154, "magnetic_order": "ferromagnetic"}, "notes_on_the_results": {"notes": ["If it's really a metal, free electrons largely hide the infrared lines.", "Its harmonic spectrum, by frozen waves, has a mode of 81i cm⁻¹ at L, so the crystal may distort at 0 K, and all of this is for the undistorted structure. r²SCAN can invent an imaginary mode in a magnetic metal: in our test it gave a stable ferromagnet (hcp Co) a large one, in two programs.", "The remaining notes are on the crystal's structure and ground state.", "The crystal comes out as a metal with its U, which suits insulators: a U favours moments, and an order of charges or orbitals that would open a gap can be missed."]}, "run_times": {"this_property": ["r²SCAN+U relaxation in a fixed cell, 3 runs (14 atoms, 8×8×8 k-mesh, spin-polarised): from 13 s (2 steps) to 19 s (3 steps) on 16 vCPUs (AMD EPYC), summing to 49 s.", "r²SCAN+U finite-difference Γ-point phonons with their ground state, 3 runs (14 atoms, 8×8×8 k-mesh, spin-polarised): 4.5 to 5.8 min each on 16 vCPUs (Intel Xeon), summing to 15 min.", "Together these used 4.2 vCPU-hours."]}}